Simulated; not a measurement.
{"formula": "BaB2O4", "space_group": "R3c", "property": "second-order optical susceptibility", "method": {"name": "r²SCAN perturbation theory to third order, for the electrons at low frequency with the ions held", "program": "The DFT code, with our own scripts for the figures over directions", "known_error": "In our tests on 17 crystals with gaps over 1.5 eV in r²SCAN, a main entry was typically 15% from the one measured with infrared light and at worst 3 times it, in NaNO₂, and small entries were far rougher."}, "notes": ["The response has local fields but no excitons, and keeps r²SCAN's own gap, which is about 5.5 eV on its k-mesh, though a mesh can miss the band edges.", "d is half of χ⁽²⁾, in Voigt's notation with x along a and z along c. Symmetry, and Kleinman's at low frequency, gives the entries that aren't listed, and all change sign in the inverted crystal.", "A powder's d is Kurtz and Perry's root mean square over orientations, which ignores phase matching. The largest d is a size, without its sign.", "Miller's ratio is the powder's d over the cube of the mean linear susceptibility.", "A direction in square brackets is a lattice vector's.", "The remaining notes are on the crystal's structure and ground state.", "A real form can lie above another if it is made at high pressure or temperature. DFT can also misrank two forms, as r²SCAN puts rutile above anatase, and hcp Co above bcc.", "The gap in r²SCAN is typically 20 to 30% too narrow, by our tests."], "values": {"powder_d_pm_per_V": 1.7, "largest_d_with_pump_and_harmonic_polarised_alike_pm_per_V": 2.46, "light_polarised_for_that_d": "along [1 −1 0]", "d_pm_per_V": {"d22": -2.46, "d33": -0.07, "d31": 0.04}, "refractive_indices_for_light_polarised": {"across c": 1.679, "along c": 1.561}, "miller_ratio_pm_per_V": 0.351}, "measured": ["Measured: refractive index 1.655 (β, single crystal, at 1064 nm, in the basal plane, 298 K).", "Measured: refractive index 1.55 (β, single crystal, along c, typical value).", "Measured: refractive index 1.6749 (β, single crystal, in the basal plane).", "Measured: refractive index 1.5425 (β, single crystal, at 1060 nm, along c).", "Measured: refractive index 1.6705 (single crystal, at 589.3 nm, in the basal plane).", "Measured: refractive index 1.5549 (β, single crystal, at 532 nm, along c)."], "structure": {"cell": {"a": 12.57, "c": 12.701}, "sites": [["Ba", "18b", 0.0032, 0.3601, 0], ["B", "18b", 0.1232, 0.0221, 0.1382], ["B", "18b", 0.1296, 0.0426, 0.8761], ["O", "18b", 0.0218, 0.1186, 0.6357], ["O", "18b", 0.0413, 0.1241, 0.3782], ["O", "18b", 0.1417, 0.4288, 0.8116], ["O", "18b", 0.1696, 0.4177, 0.5374]], "relaxed_in": "r²SCAN", "starting_structure": "a measured one from the Crystallography Open Database"}, "ground_state": {"method": "r²SCAN", "program": "dft", "energy_above_hull_meV_per_atom": 8, "magnetic_order": "none"}, "notes_on_the_results": {"notes": ["The remaining notes are on the crystal's structure and ground state.", "The crystal lies 8 meV per atom above another structure of this formula, one from our own calculations in space group P2_1/c."]}, "run_times": {"this_property": ["r²SCAN DFPT Raman tensors and χ⁽²⁾ with their ground state (42 atoms, 2×2×2 k-mesh, 3×3×3 k-mesh for the density and further k-points of its own for the field's response): 2.1 min on 16 vCPUs (AMD EPYC)."]}}